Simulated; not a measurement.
{"material": "amorphous Si₀.₇Al₀.₃O₁.₈₅ on GaN", "family": "amorphous insulators on GaN and silicon carbide", "design": {"channel": "GaN", "host": "Si", "guest": "Al", "share": 0.3, "nitrogen": 0}, "what": "one periodic stack of amorphous Si₀.₇Al₀.₃O₁.₈₅ and GaN(0001), with two interfaces", "formula": "Al12Ga120H18N120O83Si28", "method": "Quenched from the melt with the learned potential PET-MAD, and partly relaxed in r²SCAN with the channel's inner planes held. The barriers use this stack's line-up, HSE06 edges for the channel, and dielectric-dependent PBE0 edges for the vibrating glass. The channel is two mirrored halves, whose backs are capped with hydrogen and face each other across a gap.", "check_against_measurements": {"summary": "Barriers for holes were compared with 18 photoemission values from three groups, mostly of simple oxides on GaN. A change of insulator within one group's values was 0.63 eV off, against 1.03 eV for predicting no change, but among the metal oxides alone it was hardly better than predicting no change. Barriers for electrons failed the same check (1.6 eV off, no better than no change), and oxynitrides, the interface's own dipole and the other properties are unchecked.", "properties": {"barrier for holes": {"bar": "missed, with an error in a change of 0.63 eV, where 0.5 was allowed and predicting no change gives 1.03", "least_change_taken_as_resolved": "0.65 eV"}}, "failed": {"barrier for electrons": "an error in a change of 1.63 eV, against a bar of 0.50 and 1.60 for predicting no change"}}, "caveats": ["The hybrid's gaps of these glasses can miss those of real films by about 2 eV either way. Silica's is 9.9 eV against a measured 8.9 (Afanas'ev and Stesmans, 2000), and MgO's barriers on GaN are 2.3 eV for holes and 0.1 for electrons, against a measured 1.2 and 2.8 (Supardan and colleagues, 2019)."], "caution": "Some of these results are doubtful; see the notes after them.", "against_photoemission": "This very pair wasn't compared. In the check's SiO₂ on GaN, the barrier for holes is within 0.1 eV of the median of 2 series of measurements (whose values span 1.2 eV). This design may miss by another amount.", "quench_ps": 13.8, "barriers_ev": {"electrons": 4.386, "holes": 1.397}, "r2scan_gap_at_one_k_point_ev": 0.969, "largest_force_left_ev_angstrom": 0.087, "structure_from_learned_potential": {"lattice_angstrom": [[9.567, 5.524, 0.0], [-9.567, 5.524, 0.0], [0.0, 0.0, 46.037]], "sites_fractional": [["Ga", 0.0079, 0.5022, 0.6083], ["Ga", 0.18, 0.8373, 0.6142], ["Ga", 0.9966, 0.9967, 0.6081], ["Ga", 0.1599, 0.3267, 0.6052], ["Ga", 0.3381, 0.6664, 0.6072], ["Ga", 0.3305, 0.1642, 0.6106], ["Ga", 0.4951, 0.5114, 0.6068], ["Ga", 0.6703, 0.846, 0.6053], ["Ga", 0.5012, 0.0045, 0.6103], ["Ga", 0.6608, 0.3317, 0.6104], ["Ga", 0.8318, 0.6626, 0.614], ["Ga", 0.8329, 0.1691, 0.6121], ["N", 0.1727, 0.6714, 0.5957], ["N", 0.334, 0.0023, 0.5954], ["N", 0.1656, 0.1647, 0.5946], ["N", 0.3235, 0.4918, 0.5935], ["N", 0.498, 0.8388, 0.5933], ["N", 0.4947, 0.3383, 0.5966], ["N", 0.6707, 0.6713, 0.5968], ["N", 0.8386, 0.009, 0.594], ["N", 0.6674, 0.1698, 0.5962], ["N", 0.8344, 0.4996, 0.5974], ["N", 0.002, 0.8266, 0.5989], ["N", 0.998, 0.3308, 0.5942], ["Ga", 0.1676, 0.6684, 0.5534], ["Ga", 0.333, 0.9994, 0.5537], ["Ga", 0.1671, 0.166, 0.5525], ["Ga", 0.332, 0.4991, 0.5515], ["Ga", 0.4992, 0.835, 0.5521], ["Ga", 0.4987, 0.3327, 0.5536], ["Ga", 0.6687, 0.6675, 0.5532], ["Ga", 0.835, 0.0029, 0.5524], ["Ga", 0.6669, 0.1665, 0.5539], ["Ga", 0.8332, 0.5, 0.5542], ["Ga", 0.001, 0.8312, 0.5548], ["Ga", 0.9986, 0.3322, 0.5524], ["N", 0.0, 0.5, 0.5391], ["N", 0.1667, 0.8333, 0.5391], ["N", 0.0, 0.0, 0.5391], ["N", 0.1667, 0.3333, 0.5391], ["N", 0.3333, 0.6667, 0.5391], ["N", 0.3333, 0.1667, 0.5391], ["N", 0.5, 0.5, 0.5391], ["N", 0.6667, 0.8333, 0.5391], ["N", 0.5, 0.0, 0.5391], ["N", 0.6667, 0.3333, 0.5391], ["N", 0.8333, 0.6667, 0.5391], ["N", 0.8333, 0.1667, 0.5391], ["Ga", 0.0, 0.5, 0.4966], ["Ga", 0.1667, 0.8333, 0.4966], ["Ga", 0.0, 0.0, 0.4966], ["Ga", 0.1667, 0.3333, 0.4966], ["Ga", 0.3333, 0.6667, 0.4966], ["Ga", 0.3333, 0.1667, 0.4966], ["Ga", 0.5, 0.5, 0.4966], ["Ga", 0.6667, 0.8333, 0.4966], ["Ga", 0.5, 0.0, 0.4966], ["Ga", 0.6667, 0.3333, 0.4966], ["Ga", 0.8333, 0.6667, 0.4966], ["Ga", 0.8333, 0.1667, 0.4966], ["N", 0.1667, 0.6667, 0.4827], ["N", 0.3333, 1.0, 0.4827], ["N", 0.1667, 0.1667, 0.4827], ["N", 0.3333, 0.5, 0.4827], ["N", 0.5, 0.8333, 0.4827], ["N", 0.5, 0.3333, 0.4827], ["N", 0.6667, 0.6667, 0.4827], ["N", 0.8333, 1.0, 0.4827], ["N", 0.6667, 0.1667, 0.4827], ["N", 0.8333, 0.5, 0.4827], ["N", 0.0, 0.8333, 0.4827], ["N", 1.0, 0.3333, 0.4827], ["Ga", 0.1667, 0.6667, 0.4402], ["Ga", 0.3333, 1.0, 0.4402], ["Ga", 0.1667, 0.1667, 0.4402], ["Ga", 0.3333, 0.5, 0.4402], ["Ga", 0.5, 0.8333, 0.4402], ["Ga", 0.5, 0.3333, 0.4402], ["Ga", 0.6667, 0.6667, 0.4402], ["Ga", 0.8333, 1.0, 0.4402], ["Ga", 0.6667, 0.1667, 0.4402], ["Ga", 0.8333, 0.5, 0.4402], ["Ga", 0.0, 0.8333, 0.4402], ["Ga", 1.0, 0.3333, 0.4402], ["N", 0.0, 0.5, 0.4263], ["N", 0.1667, 0.8333, 0.4263], ["N", 0.0, 0.0, 0.4263], ["N", 0.1667, 0.3333, 0.4263], ["N", 0.3333, 0.6667, 0.4263], ["N", 0.3333, 0.1667, 0.4263], ["N", 0.5, 0.5, 0.4263], ["N", 0.6667, 0.8333, 0.4263], ["N", 0.5, 0.0, 0.4263], ["N", 0.6667, 0.3333, 0.4263], ["N", 0.8333, 0.6667, 0.4263], ["N", 0.8333, 0.1667, 0.4263], ["Ga", 0.0, 0.5, 0.3838], ["Ga", 0.1667, 0.8333, 0.3838], ["Ga", 0.0, 0.0, 0.3838], ["Ga", 0.1667, 0.3333, 0.3838], ["Ga", 0.3333, 0.6667, 0.3838], ["Ga", 0.3333, 0.1667, 0.3838], ["Ga", 0.5, 0.5, 0.3838], ["Ga", 0.6667, 0.8333, 0.3838], ["Ga", 0.5, 0.0, 0.3838], ["Ga", 0.6667, 0.3333, 0.3838], ["Ga", 0.8333, 0.6667, 0.3838], ["Ga", 0.8333, 0.1667, 0.3838], ["N", 0.1667, 0.6667, 0.3699], ["N", 0.3333, 1.0, 0.3699], ["N", 0.1667, 0.1667, 0.3699], ["N", 0.3333, 0.5, 0.3699], ["N", 0.5, 0.8333, 0.3699], ["N", 0.5, 0.3333, 0.3699], ["N", 0.6667, 0.6667, 0.3699], ["N", 0.8333, 1.0, 0.3699], ["N", 0.6667, 0.1667, 0.3699], ["N", 0.8333, 0.5, 0.3699], ["N", 0.0, 0.8333, 0.3699], ["N", 1.0, 0.3333, 0.3699], ["H", 0.3333, 1.0, 0.3477], ["H", 0.1667, 0.1667, 0.3477], ["H", 0.3333, 0.5, 0.3477], ["H", 0.5, 0.8333, 0.3477], ["H", 0.6667, 0.6667, 0.3477], ["H", 0.6667, 0.1667, 0.3477], ["H", 0.8333, 0.5, 0.3477], ["H", 0.0, 0.8333, 0.3477], ["H", 1.0, 0.3333, 0.3477], ["Ga", 0.9988, 0.5032, 0.9979], ["Ga", 0.1707, 0.8388, 0.0002], ["Ga", 0.003, 0.0033, 0.9988], ["Ga", 0.1692, 0.3405, 0.9969], ["Ga", 0.3327, 0.6629, 0.0067], ["Ga", 0.337, 0.1726, 1.0], ["Ga", 0.5011, 0.5038, 0.0031], ["Ga", 0.6718, 0.8335, 0.0034], ["Ga", 0.5021, 0.0042, 0.007], ["Ga", 0.6674, 0.3376, 0.0011], ["Ga", 0.8372, 0.6714, 0.0008], ["Ga", 0.8387, 0.1697, 0.9975], ["N", 0.1673, 0.6679, 0.0136], ["N", 0.3365, 0.0048, 0.0147], ["N", 0.1672, 0.1711, 0.0121], ["N", 0.3305, 0.4983, 0.0164], ["N", 0.5008, 0.8341, 0.0136], ["N", 0.5015, 0.3367, 0.015], ["N", 0.6716, 0.6675, 0.0161], ["N", 0.8388, 0.0065, 0.0141], ["N", 0.6715, 0.1686, 0.0135], ["N", 0.836, 0.5048, 0.014], ["N", 0.0036, 0.8388, 0.0143], ["N", 0.0002, 0.3383, 0.0123], ["Ga", 0.1644, 0.6661, 0.0567], ["Ga", 0.3319, 0.0007, 0.0573], ["Ga", 0.1661, 0.1675, 0.0554], ["Ga", 0.332, 0.4975, 0.0579], ["Ga", 0.5009, 0.8331, 0.0581], ["Ga", 0.5001, 0.3334, 0.0569], ["Ga", 0.668, 0.6661, 0.0576], ["Ga", 0.836, 0.0027, 0.0563], ["Ga", 0.6701, 0.1689, 0.0569], ["Ga", 0.8343, 0.5013, 0.0563], ["Ga", 0.9998, 0.8345, 0.0564], ["Ga", 0.0006, 0.3344, 0.0551], ["N", 0.0, 0.5, 0.0703], ["N", 0.1667, 0.8333, 0.0703], ["N", 0.0, 0.0, 0.0703], ["N", 0.1667, 0.3333, 0.0703], ["N", 0.3333, 0.6667, 0.0703], ["N", 0.3333, 0.1667, 0.0703], ["N", 0.5, 0.5, 0.0703], ["N", 0.6667, 0.8333, 0.0703], ["N", 0.5, 0.0, 0.0703], ["N", 0.6667, 0.3333, 0.0703], ["N", 0.8333, 0.6667, 0.0703], ["N", 0.8333, 0.1667, 0.0703], ["Ga", 0.0, 0.5, 0.1128], ["Ga", 0.1667, 0.8333, 0.1128], ["Ga", 0.0, 0.0, 0.1128], ["Ga", 0.1667, 0.3333, 0.1128], ["Ga", 0.3333, 0.6667, 0.1128], ["Ga", 0.3333, 0.1667, 0.1128], ["Ga", 0.5, 0.5, 0.1128], ["Ga", 0.6667, 0.8333, 0.1128], ["Ga", 0.5, 0.0, 0.1128], ["Ga", 0.6667, 0.3333, 0.1128], ["Ga", 0.8333, 0.6667, 0.1128], ["Ga", 0.8333, 0.1667, 0.1128], ["N", 0.1667, 0.6667, 0.1267], ["N", 0.3333, 1.0, 0.1267], ["N", 0.1667, 0.1667, 0.1267], ["N", 0.3333, 0.5, 0.1267], ["N", 0.5, 0.8333, 0.1267], ["N", 0.5, 0.3333, 0.1267], ["N", 0.6667, 0.6667, 0.1267], ["N", 0.8333, 1.0, 0.1267], ["N", 0.6667, 0.1667, 0.1267], ["N", 0.8333, 0.5, 0.1267], ["N", 0.0, 0.8333, 0.1267], ["N", 1.0, 0.3333, 0.1267], ["Ga", 0.1667, 0.6667, 0.1692], ["Ga", 0.3333, 1.0, 0.1692], ["Ga", 0.1667, 0.1667, 0.1692], ["Ga", 0.3333, 0.5, 0.1692], ["Ga", 0.5, 0.8333, 0.1692], ["Ga", 0.5, 0.3333, 0.1692], ["Ga", 0.6667, 0.6667, 0.1692], ["Ga", 0.8333, 1.0, 0.1692], ["Ga", 0.6667, 0.1667, 0.1692], ["Ga", 0.8333, 0.5, 0.1692], ["Ga", 0.0, 0.8333, 0.1692], ["Ga", 1.0, 0.3333, 0.1692], ["N", 0.0, 0.5, 0.1831], ["N", 0.1667, 0.8333, 0.1831], ["N", 0.0, 0.0, 0.1831], ["N", 0.1667, 0.3333, 0.1831], ["N", 0.3333, 0.6667, 0.1831], ["N", 0.3333, 0.1667, 0.1831], ["N", 0.5, 0.5, 0.1831], ["N", 0.6667, 0.8333, 0.1831], ["N", 0.5, 0.0, 0.1831], ["N", 0.6667, 0.3333, 0.1831], ["N", 0.8333, 0.6667, 0.1831], ["N", 0.8333, 0.1667, 0.1831], ["Ga", 0.0, 0.5, 0.2257], ["Ga", 0.1667, 0.8333, 0.2257], ["Ga", 0.0, 0.0, 0.2257], ["Ga", 0.1667, 0.3333, 0.2257], ["Ga", 0.3333, 0.6667, 0.2257], ["Ga", 0.3333, 0.1667, 0.2257], ["Ga", 0.5, 0.5, 0.2257], ["Ga", 0.6667, 0.8333, 0.2257], ["Ga", 0.5, 0.0, 0.2257], ["Ga", 0.6667, 0.3333, 0.2257], ["Ga", 0.8333, 0.6667, 0.2257], ["Ga", 0.8333, 0.1667, 0.2257], ["N", 0.1667, 0.6667, 0.2396], ["N", 0.3333, 1.0, 0.2396], ["N", 0.1667, 0.1667, 0.2396], ["N", 0.3333, 0.5, 0.2396], ["N", 0.5, 0.8333, 0.2396], ["N", 0.5, 0.3333, 0.2396], ["N", 0.6667, 0.6667, 0.2396], ["N", 0.8333, 1.0, 0.2396], ["N", 0.6667, 0.1667, 0.2396], ["N", 0.8333, 0.5, 0.2396], ["N", 0.0, 0.8333, 0.2396], ["N", 1.0, 0.3333, 0.2396], ["H", 0.3333, 1.0, 0.2617], ["H", 0.1667, 0.1667, 0.2617], ["H", 0.3333, 0.5, 0.2617], ["H", 0.5, 0.8333, 0.2617], ["H", 0.6667, 0.6667, 0.2617], ["H", 0.6667, 0.1667, 0.2617], ["H", 0.8333, 0.5, 0.2617], ["H", 0.0, 0.8333, 0.2617], ["H", 1.0, 0.3333, 0.2617], ["Al", 0.1838, 0.3553, 0.9217], ["Al", 0.5729, 0.6573, 0.8345], ["O", 0.9414, 0.0278, 0.7373], ["O", 0.8799, 0.805, 0.7069], ["O", 0.8437, 0.3423, 0.8433], ["O", 0.495, 0.023, 0.6494], ["O", 0.021, 0.8466, 0.9107], ["O", 0.9079, 0.061, 0.795], ["O", 0.3563, 0.1796, 0.9617], ["O", 0.3835, 0.4436, 0.7557], ["Si", 0.7201, 0.0459, 0.8736], ["Si", 0.3689, 0.2186, 0.9279], ["O", 0.9486, 0.8831, 0.8331], ["O", 0.8469, 0.1687, 0.958], ["O", 0.7839, 0.3883, 0.7517], ["O", 0.04, 0.364, 0.6933], ["O", 0.681, 0.2038, 0.7963], ["O", 0.1675, 0.3613, 0.8323], ["O", 0.0591, 0.4944, 0.6453], ["Si", 0.9639, 0.4913, 0.9251], ["O", 0.4233, 0.257, 0.7287], ["Al", 0.0273, 0.7415, 0.8797], ["O", 0.8047, 0.4184, 0.9147], ["O", 0.0906, 0.5695, 0.8367], ["O", 0.8556, 0.5244, 0.8081], ["O", 0.2306, 0.8257, 0.6523], ["Si", 0.1883, 0.37, 0.6908], ["O", 0.8514, 0.4261, 0.6812], ["O", 0.5824, 0.2827, 0.8426], ["Si", 0.0061, 0.9463, 0.7195], ["Si", 0.9018, 0.2016, 0.9252], ["O", 0.2793, 0.1175, 0.6484], ["O", 0.1784, 0.2764, 0.6616], ["O", 0.6013, 0.5229, 0.8247], ["O", 0.7896, 0.8449, 0.9148], ["O", 0.0103, 0.3751, 0.9201], ["Al", 0.4525, 0.6667, 0.7082], ["O", 0.8647, 0.715, 0.9594], ["O", 0.5998, 0.7112, 0.6817], ["Si", 0.6889, 0.2323, 0.8317], ["O", 0.6404, 0.4893, 0.7614], ["O", 0.2301, 0.5766, 0.7845], ["O", 0.2341, 0.1126, 0.9108], ["O", 0.1187, 0.0476, 0.6955], ["Si", 0.3164, 0.7171, 0.7664], ["O", 0.4452, 0.8279, 0.7887], ["O", 0.4315, 0.2847, 0.8006], ["Si", 0.502, 0.3613, 0.831], ["O", 0.2171, 0.7729, 0.7543], ["O", 0.8479, 0.0381, 0.8598], ["O", 0.6263, 0.3452, 0.6489], ["Si", 0.6398, 0.7749, 0.8956], ["O", 0.4433, 0.6457, 0.6372], ["O", 0.6633, 0.8426, 0.8197], ["O", 0.388, 0.347, 0.8558], ["O", 0.8971, 0.5934, 0.8638], ["Si", 0.3028, 0.137, 0.7897], ["Al", 0.401, 0.0748, 0.7336], ["Al", 0.7176, 0.6719, 0.6996], ["O", 0.6976, 0.8334, 0.9652], ["O", 0.3682, 0.3717, 0.926], ["Al", 0.6193, 0.3609, 0.7321], ["O", 0.7795, 0.1497, 0.9022], ["O", 0.9774, 0.9762, 0.9565], ["O", 0.2385, 0.4278, 0.8879], ["Si", 0.5033, 0.5283, 0.9343], ["O", 0.9969, 0.0127, 0.6469], ["O", 0.365, 0.9787, 0.7021], ["Si", 0.3004, 0.2898, 0.7419], ["O", 0.1919, 0.2845, 0.7189], ["O", 0.516, 0.6578, 0.9163], ["O", 0.0572, 0.6469, 0.9113], ["O", 0.1776, 0.3797, 0.9593], ["O", 0.8561, 0.2246, 0.6499], ["O", 0.9874, 0.547, 0.9591], ["Si", 0.291, 0.4198, 0.8558], ["Al", 0.0597, 0.0209, 0.9183], ["O", 0.1077, 0.9241, 0.7419], ["Si", 0.5882, 0.8237, 0.7875], ["Al", 0.0361, 0.748, 0.9406], ["Si", 0.3739, 0.9162, 0.671], ["O", 0.6395, 0.5119, 0.9303], ["O", 0.6061, 0.8982, 0.8889], ["Si", 0.9254, 0.5131, 0.8377], ["O", 0.1477, 0.8569, 0.8556], ["O", 0.4004, 0.7088, 0.7393], ["Al", 0.8173, 0.5341, 0.7734], ["O", 0.4834, 0.5558, 0.9675], ["O", 0.5908, 0.1763, 0.7385], ["Si", 0.1427, 0.1087, 0.6629], ["O", 0.9365, 0.6727, 0.7544], ["O", 0.6415, 0.0893, 0.8499], ["O", 0.4411, 0.8062, 0.6802], ["O", 0.6733, 0.4834, 0.7009], ["Si", 0.8542, 0.0483, 0.7625], ["O", 0.0947, 0.8175, 0.7973], ["O", 0.8325, 0.179, 0.754], ["Si", 0.8226, 0.8349, 0.9483], ["Si", 0.9494, 0.3712, 0.6664], ["Si", 0.5425, 0.5612, 0.7588], ["Si", 0.7224, 0.2263, 0.762], ["Si", 0.543, 0.7782, 0.658], ["O", 0.6929, 0.9154, 0.7623], ["Si", 0.739, 0.465, 0.6691], ["O", 0.0292, 0.1679, 0.9174], ["O", 0.2167, 0.1817, 0.7674], ["O", 0.2158, 0.0631, 0.8186], ["Si", 0.0885, 0.7964, 0.7625], ["O", 0.6578, 0.7037, 0.8679], ["O", 0.7931, 0.6208, 0.655], ["Al", 0.2026, 0.5263, 0.8199], ["O", 0.5193, 0.2507, 0.9157], ["O", 0.3847, 0.5839, 0.8409], ["O", 0.5531, 0.6601, 0.7853], ["O", 0.6737, 0.3309, 0.9628], ["Al", 0.8552, 0.9659, 0.8269], ["O", 0.1771, 0.8485, 0.9619], ["O", 0.5941, 0.6471, 0.729], ["O", 0.3561, 0.0512, 0.7704], ["Si", 0.0999, 0.9022, 0.8264], ["O", 0.6705, 0.9053, 0.6426], ["O", 0.3255, 0.5176, 0.6917], ["Si", 0.6594, 0.3753, 0.9305]]}, "structure_after_r2scan": {"lattice_angstrom": [[9.567, 5.524, 0.0], [-9.567, 5.524, 0.0], [0.0, 0.0, 46.037]], "sites_fractional": [["Ga", 0.0072, 0.5005, 0.6086], ["Ga", 0.1797, 0.8358, 0.6141], ["Ga", 0.9956, 0.996, 0.6085], ["Ga", 0.1594, 0.3268, 0.6042], ["Ga", 0.3372, 0.6642, 0.6076], ["Ga", 0.3284, 0.1625, 0.611], ["Ga", 0.4944, 0.5113, 0.6075], ["Ga", 0.6701, 0.8436, 0.606], ["Ga", 0.4999, 0.0026, 0.6105], ["Ga", 0.6596, 0.3306, 0.6107], ["Ga", 0.8307, 0.6598, 0.6135], ["Ga", 0.8323, 0.1694, 0.6115], ["N", 0.1721, 0.6697, 0.5957], ["N", 0.3336, 0.0018, 0.5956], ["N", 0.1646, 0.1639, 0.5946], ["N", 0.3235, 0.4918, 0.593], ["N", 0.4979, 0.8368, 0.5939], ["N", 0.4933, 0.3375, 0.5971], ["N", 0.6703, 0.6701, 0.5964], ["N", 0.8369, 0.0078, 0.5942], ["N", 0.6654, 0.1683, 0.5962], ["N", 0.8337, 0.4972, 0.5972], ["N", 0.0016, 0.8263, 0.599], ["N", 0.9971, 0.3302, 0.5938], ["Ga", 0.1676, 0.6682, 0.5536], ["Ga", 0.3331, 0.9994, 0.5539], ["Ga", 0.167, 0.1657, 0.5526], ["Ga", 0.3323, 0.4993, 0.5514], ["Ga", 0.4993, 0.835, 0.5526], ["Ga", 0.4985, 0.3328, 0.554], ["Ga", 0.6686, 0.6674, 0.5534], ["Ga", 0.8347, 0.0027, 0.5527], ["Ga", 0.6664, 0.1665, 0.554], ["Ga", 0.8331, 0.4997, 0.5543], ["Ga", 0.0009, 0.8311, 0.5551], ["Ga", 0.9984, 0.3324, 0.5523], ["N", 0.0, 0.5, 0.5391], ["N", 0.1667, 0.8333, 0.5391], ["N", 0.0, 0.0, 0.5391], ["N", 0.1667, 0.3333, 0.5391], ["N", 0.3333, 0.6667, 0.5391], ["N", 0.3333, 0.1667, 0.5391], ["N", 0.5, 0.5, 0.5391], ["N", 0.6667, 0.8333, 0.5391], ["N", 0.5, 0.0, 0.5391], ["N", 0.6667, 0.3333, 0.5391], ["N", 0.8333, 0.6667, 0.5391], ["N", 0.8333, 0.1667, 0.5391], ["Ga", 0.0, 0.5, 0.4966], ["Ga", 0.1667, 0.8333, 0.4966], ["Ga", 0.0, 0.0, 0.4966], ["Ga", 0.1667, 0.3333, 0.4966], ["Ga", 0.3333, 0.6667, 0.4966], ["Ga", 0.3333, 0.1667, 0.4966], ["Ga", 0.5, 0.5, 0.4966], ["Ga", 0.6667, 0.8333, 0.4966], ["Ga", 0.5, 0.0, 0.4966], ["Ga", 0.6667, 0.3333, 0.4966], ["Ga", 0.8333, 0.6667, 0.4966], ["Ga", 0.8333, 0.1667, 0.4966], ["N", 0.1667, 0.6667, 0.4827], ["N", 0.3333, 1.0, 0.4827], ["N", 0.1667, 0.1667, 0.4827], ["N", 0.3333, 0.5, 0.4827], ["N", 0.5, 0.8333, 0.4827], ["N", 0.5, 0.3333, 0.4827], ["N", 0.6667, 0.6667, 0.4827], ["N", 0.8333, 1.0, 0.4827], ["N", 0.6667, 0.1667, 0.4827], ["N", 0.8333, 0.5, 0.4827], ["N", 0.0, 0.8333, 0.4827], ["N", 1.0, 0.3333, 0.4827], ["Ga", 0.1667, 0.6667, 0.4402], ["Ga", 0.3333, 1.0, 0.4402], ["Ga", 0.1667, 0.1667, 0.4402], ["Ga", 0.3333, 0.5, 0.4402], ["Ga", 0.5, 0.8333, 0.4402], ["Ga", 0.5, 0.3333, 0.4402], ["Ga", 0.6667, 0.6667, 0.4402], ["Ga", 0.8333, 1.0, 0.4402], ["Ga", 0.6667, 0.1667, 0.4402], ["Ga", 0.8333, 0.5, 0.4402], ["Ga", 0.0, 0.8333, 0.4402], ["Ga", 1.0, 0.3333, 0.4402], ["N", 0.0, 0.5, 0.4263], ["N", 0.1667, 0.8333, 0.4263], ["N", 0.0, 0.0, 0.4263], ["N", 0.1667, 0.3333, 0.4263], ["N", 0.3333, 0.6667, 0.4263], ["N", 0.3333, 0.1667, 0.4263], ["N", 0.5, 0.5, 0.4263], ["N", 0.6667, 0.8333, 0.4263], ["N", 0.5, 0.0, 0.4263], ["N", 0.6667, 0.3333, 0.4263], ["N", 0.8333, 0.6667, 0.4263], ["N", 0.8333, 0.1667, 0.4263], ["Ga", 0.0, 0.5, 0.3838], ["Ga", 0.1667, 0.8333, 0.3838], ["Ga", 0.0, 0.0, 0.3838], ["Ga", 0.1667, 0.3333, 0.3838], ["Ga", 0.3333, 0.6667, 0.3838], ["Ga", 0.3333, 0.1667, 0.3838], ["Ga", 0.5, 0.5, 0.3838], ["Ga", 0.6667, 0.8333, 0.3838], ["Ga", 0.5, 0.0, 0.3838], ["Ga", 0.6667, 0.3333, 0.3838], ["Ga", 0.8333, 0.6667, 0.3838], ["Ga", 0.8333, 0.1667, 0.3838], ["N", 0.1667, 0.6667, 0.3699], ["N", 0.3333, 1.0, 0.3699], ["N", 0.1667, 0.1667, 0.3699], ["N", 0.3333, 0.5, 0.3699], ["N", 0.5, 0.8333, 0.3699], ["N", 0.5, 0.3333, 0.3699], ["N", 0.6667, 0.6667, 0.3699], ["N", 0.8333, 1.0, 0.3699], ["N", 0.6667, 0.1667, 0.3699], ["N", 0.8333, 0.5, 0.3699], ["N", 0.0, 0.8333, 0.3699], ["N", 1.0, 0.3333, 0.3699], ["H", 0.3333, 1.0, 0.3477], ["H", 0.1667, 0.1667, 0.3477], ["H", 0.3333, 0.5, 0.3477], ["H", 0.5, 0.8333, 0.3477], ["H", 0.6667, 0.6667, 0.3477], ["H", 0.6667, 0.1667, 0.3477], ["H", 0.8333, 0.5, 0.3477], ["H", 0.0, 0.8333, 0.3477], ["H", 1.0, 0.3333, 0.3477], ["Ga", 0.996, 0.4987, 0.9977], ["Ga", 0.1674, 0.8345, 0.9997], ["Ga", 0.9989, 0.9976, 0.9978], ["Ga", 0.1676, 0.3364, 0.9962], ["Ga", 0.3307, 0.6609, 0.0058], ["Ga", 0.3346, 0.1681, 0.9994], ["Ga", 0.5, 0.5004, 0.0024], ["Ga", 0.6703, 0.8308, 0.0026], ["Ga", 0.5, 0.0022, 0.0061], ["Ga", 0.6654, 0.3337, 0.0005], ["Ga", 0.8336, 0.6666, 0.0007], ["Ga", 0.8368, 0.1657, 0.9974], ["N", 0.1646, 0.6637, 0.0135], ["N", 0.3333, 0.0001, 0.0147], ["N", 0.1644, 0.1662, 0.0116], ["N", 0.3302, 0.4967, 0.0155], ["N", 0.4995, 0.8322, 0.0133], ["N", 0.4993, 0.3327, 0.0146], ["N", 0.6689, 0.6645, 0.016], ["N", 0.8369, 0.0025, 0.014], ["N", 0.6701, 0.1658, 0.0135], ["N", 0.8336, 0.5007, 0.0138], ["N", 0.0006, 0.8349, 0.0141], ["N", 0.9994, 0.335, 0.0122], ["Ga", 0.1643, 0.6657, 0.0565], ["Ga", 0.3317, 0.0002, 0.0571], ["Ga", 0.1654, 0.1666, 0.055], ["Ga", 0.3321, 0.4975, 0.0573], ["Ga", 0.5008, 0.833, 0.0577], ["Ga", 0.4999, 0.333, 0.0565], ["Ga", 0.6677, 0.6658, 0.0573], ["Ga", 0.8358, 0.002, 0.056], ["Ga", 0.6697, 0.1684, 0.0566], ["Ga", 0.8339, 0.5008, 0.0561], ["Ga", 0.9994, 0.8342, 0.0561], ["Ga", 0.0005, 0.3341, 0.0549], ["N", 0.0, 0.5, 0.0703], ["N", 0.1667, 0.8333, 0.0703], ["N", 0.0, 0.0, 0.0703], ["N", 0.1667, 0.3333, 0.0703], ["N", 0.3333, 0.6667, 0.0703], ["N", 0.3333, 0.1667, 0.0703], ["N", 0.5, 0.5, 0.0703], ["N", 0.6667, 0.8333, 0.0703], ["N", 0.5, 0.0, 0.0703], ["N", 0.6667, 0.3333, 0.0703], ["N", 0.8333, 0.6667, 0.0703], ["N", 0.8333, 0.1667, 0.0703], ["Ga", 0.0, 0.5, 0.1128], ["Ga", 0.1667, 0.8333, 0.1128], ["Ga", 0.0, 0.0, 0.1128], ["Ga", 0.1667, 0.3333, 0.1128], ["Ga", 0.3333, 0.6667, 0.1128], ["Ga", 0.3333, 0.1667, 0.1128], ["Ga", 0.5, 0.5, 0.1128], ["Ga", 0.6667, 0.8333, 0.1128], ["Ga", 0.5, 0.0, 0.1128], ["Ga", 0.6667, 0.3333, 0.1128], ["Ga", 0.8333, 0.6667, 0.1128], ["Ga", 0.8333, 0.1667, 0.1128], ["N", 0.1667, 0.6667, 0.1267], ["N", 0.3333, 1.0, 0.1267], ["N", 0.1667, 0.1667, 0.1267], ["N", 0.3333, 0.5, 0.1267], ["N", 0.5, 0.8333, 0.1267], ["N", 0.5, 0.3333, 0.1267], ["N", 0.6667, 0.6667, 0.1267], ["N", 0.8333, 1.0, 0.1267], ["N", 0.6667, 0.1667, 0.1267], ["N", 0.8333, 0.5, 0.1267], ["N", 0.0, 0.8333, 0.1267], ["N", 1.0, 0.3333, 0.1267], ["Ga", 0.1667, 0.6667, 0.1692], ["Ga", 0.3333, 1.0, 0.1692], ["Ga", 0.1667, 0.1667, 0.1692], ["Ga", 0.3333, 0.5, 0.1692], ["Ga", 0.5, 0.8333, 0.1692], ["Ga", 0.5, 0.3333, 0.1692], ["Ga", 0.6667, 0.6667, 0.1692], ["Ga", 0.8333, 1.0, 0.1692], ["Ga", 0.6667, 0.1667, 0.1692], ["Ga", 0.8333, 0.5, 0.1692], ["Ga", 0.0, 0.8333, 0.1692], ["Ga", 1.0, 0.3333, 0.1692], ["N", 0.0, 0.5, 0.1831], ["N", 0.1667, 0.8333, 0.1831], ["N", 0.0, 0.0, 0.1831], ["N", 0.1667, 0.3333, 0.1831], ["N", 0.3333, 0.6667, 0.1831], ["N", 0.3333, 0.1667, 0.1831], ["N", 0.5, 0.5, 0.1831], ["N", 0.6667, 0.8333, 0.1831], ["N", 0.5, 0.0, 0.1831], ["N", 0.6667, 0.3333, 0.1831], ["N", 0.8333, 0.6667, 0.1831], ["N", 0.8333, 0.1667, 0.1831], ["Ga", 0.0, 0.5, 0.2257], ["Ga", 0.1667, 0.8333, 0.2257], ["Ga", 0.0, 0.0, 0.2257], ["Ga", 0.1667, 0.3333, 0.2257], ["Ga", 0.3333, 0.6667, 0.2257], ["Ga", 0.3333, 0.1667, 0.2257], ["Ga", 0.5, 0.5, 0.2257], ["Ga", 0.6667, 0.8333, 0.2257], ["Ga", 0.5, 0.0, 0.2257], ["Ga", 0.6667, 0.3333, 0.2257], ["Ga", 0.8333, 0.6667, 0.2257], ["Ga", 0.8333, 0.1667, 0.2257], ["N", 0.1667, 0.6667, 0.2396], ["N", 0.3333, 1.0, 0.2396], ["N", 0.1667, 0.1667, 0.2396], ["N", 0.3333, 0.5, 0.2396], ["N", 0.5, 0.8333, 0.2396], ["N", 0.5, 0.3333, 0.2396], ["N", 0.6667, 0.6667, 0.2396], ["N", 0.8333, 1.0, 0.2396], ["N", 0.6667, 0.1667, 0.2396], ["N", 0.8333, 0.5, 0.2396], ["N", 0.0, 0.8333, 0.2396], ["N", 1.0, 0.3333, 0.2396], ["H", 0.3333, 1.0, 0.2617], ["H", 0.1667, 0.1667, 0.2617], ["H", 0.3333, 0.5, 0.2617], ["H", 0.5, 0.8333, 0.2617], ["H", 0.6667, 0.6667, 0.2617], ["H", 0.6667, 0.1667, 0.2617], ["H", 0.8333, 0.5, 0.2617], ["H", 0.0, 0.8333, 0.2617], ["H", 1.0, 0.3333, 0.2617], ["Al", 0.1796, 0.3353, 0.921], ["Al", 0.5654, 0.6418, 0.8324], ["O", 0.9258, 0.0091, 0.7379], ["O", 0.8727, 0.7937, 0.706], ["O", 0.8444, 0.3215, 0.8437], ["O", 0.4954, 0.0142, 0.6497], ["O", 0.01, 0.8232, 0.9111], ["O", 0.8976, 0.0499, 0.7955], ["O", 0.351, 0.1552, 0.9614], ["O", 0.3732, 0.4299, 0.7578], ["Si", 0.711, 0.0257, 0.8742], ["Si", 0.3638, 0.1941, 0.9276], ["O", 0.9376, 0.867, 0.832], ["O", 0.8484, 0.1567, 0.9583], ["O", 0.7756, 0.3787, 0.7527], ["O", 0.0321, 0.3536, 0.6937], ["O", 0.6757, 0.1865, 0.797], ["O", 0.1656, 0.3411, 0.8317], ["O", 0.0612, 0.4892, 0.6452], ["Si", 0.9586, 0.4708, 0.9243], ["O", 0.4141, 0.2455, 0.7296], ["Al", 0.0198, 0.7204, 0.8798], ["O", 0.7995, 0.3934, 0.9138], ["O", 0.0892, 0.5505, 0.8371], ["O", 0.8543, 0.5011, 0.8083], ["O", 0.2334, 0.8183, 0.6515], ["Si", 0.1799, 0.3583, 0.6934], ["O", 0.8532, 0.4285, 0.6808], ["O", 0.5893, 0.2777, 0.8432], ["Si", 0.9962, 0.9326, 0.7201], ["Si", 0.8979, 0.1825, 0.9252], ["O", 0.271, 0.1067, 0.6483], ["O", 0.1788, 0.2689, 0.6645], ["O", 0.5957, 0.5079, 0.8219], ["O", 0.7773, 0.8193, 0.9141], ["O", 0.0062, 0.3555, 0.9196], ["Al", 0.4425, 0.6576, 0.7098], ["O", 0.853, 0.6961, 0.9594], ["O", 0.5888, 0.6911, 0.6835], ["Si", 0.6875, 0.2171, 0.8325], ["O", 0.629, 0.4762, 0.7623], ["O", 0.2253, 0.5568, 0.7843], ["O", 0.2288, 0.0882, 0.9104], ["O", 0.1101, 0.0344, 0.6963], ["Si", 0.3018, 0.7017, 0.7672], ["O", 0.4282, 0.8147, 0.79], ["O", 0.4316, 0.2624, 0.801], ["Si", 0.5023, 0.3472, 0.8306], ["O", 0.1906, 0.7419, 0.7547], ["O", 0.8411, 0.0219, 0.8604], ["O", 0.6249, 0.3402, 0.6493], ["Si", 0.6303, 0.7516, 0.894], ["O", 0.4433, 0.6361, 0.6371], ["O", 0.6539, 0.8339, 0.8201], ["O", 0.3898, 0.3343, 0.8555], ["O", 0.8914, 0.5725, 0.8637], ["Si", 0.2971, 0.1175, 0.7905], ["Al", 0.3959, 0.0641, 0.7338], ["Al", 0.7067, 0.6609, 0.7036], ["O", 0.6913, 0.8224, 0.9645], ["O", 0.3629, 0.3466, 0.9253], ["Al", 0.6111, 0.3505, 0.733], ["O", 0.7699, 0.1249, 0.9035], ["O", 0.9689, 0.9581, 0.9558], ["O", 0.2346, 0.4083, 0.8875], ["Si", 0.4988, 0.5047, 0.9323], ["O", 0.9938, 0.0141, 0.647], ["O", 0.3627, 0.97, 0.7021], ["Si", 0.2905, 0.2757, 0.744], ["O", 0.1801, 0.2715, 0.7216], ["O", 0.5052, 0.6304, 0.914], ["O", 0.0514, 0.6263, 0.9107], ["O", 0.1803, 0.3692, 0.9584], ["O", 0.8535, 0.2261, 0.649], ["O", 0.9794, 0.5312, 0.9582], ["Si", 0.2881, 0.4017, 0.8553], ["Al", 0.0552, 0.9994, 0.9184], ["O", 0.0967, 0.9081, 0.7423], ["Si", 0.5741, 0.816, 0.7886], ["Al", 0.0255, 0.7235, 0.9407], ["Si", 0.3737, 0.9071, 0.6712], ["O", 0.6343, 0.4893, 0.9264], ["O", 0.5959, 0.8754, 0.8883], ["Si", 0.924, 0.4924, 0.8381], ["O", 0.1359, 0.8402, 0.8562], ["O", 0.3941, 0.7089, 0.7401], ["Al", 0.8036, 0.5205, 0.7754], ["O", 0.4887, 0.5374, 0.9655], ["O", 0.584, 0.1663, 0.7393], ["Si", 0.1382, 0.1017, 0.6642], ["O", 0.9129, 0.6658, 0.7567], ["O", 0.6341, 0.0733, 0.8509], ["O", 0.4381, 0.795, 0.6804], ["O", 0.6689, 0.4772, 0.7015], ["Si", 0.8424, 0.0362, 0.7631], ["O", 0.0884, 0.8031, 0.798], ["O", 0.8268, 0.1699, 0.7536], ["Si", 0.8129, 0.8165, 0.9477], ["Si", 0.9484, 0.369, 0.6666], ["Si", 0.5312, 0.5483, 0.7612], ["Si", 0.7168, 0.2163, 0.7626], ["Si", 0.5414, 0.7639, 0.6593], ["O", 0.6779, 0.9075, 0.7633], ["Si", 0.737, 0.4629, 0.6693], ["O", 0.0254, 0.1483, 0.9172], ["O", 0.2099, 0.1656, 0.7693], ["O", 0.2098, 0.0468, 0.8196], ["Si", 0.0722, 0.7799, 0.7634], ["O", 0.6515, 0.6856, 0.8658], ["O", 0.7905, 0.6135, 0.6533], ["Al", 0.1998, 0.5066, 0.8197], ["O", 0.5138, 0.2237, 0.9154], ["O", 0.378, 0.5656, 0.8403], ["O", 0.5403, 0.6507, 0.7871], ["O", 0.6694, 0.3185, 0.9623], ["Al", 0.8462, 0.9524, 0.827], ["O", 0.167, 0.8288, 0.9615], ["O", 0.5832, 0.638, 0.7317], ["O", 0.3447, 0.0304, 0.7701], ["Si", 0.0902, 0.8868, 0.8269], ["O", 0.6711, 0.8892, 0.644], ["O", 0.3155, 0.5074, 0.694], ["Si", 0.654, 0.3534, 0.9292]]}, "definitions": "The barrier for holes is the channel's valence edge less the insulator's, and that for electrons is the insulator's conduction edge less the channel's. By our own rule, the glass's valence edge passes over one filled level for every 20 anions, which in oxides usually puts it 0.2 to 0.7 eV under the highest, and with nitrogen can put it further. Its conduction edge passes over up to as many empty levels that are spread over fewer than ten atoms.", "notes_on_the_results": {"known_limit": "Against 12 measured cases on GaN and SiC, ten of this method's conduction edges were within about 0.8 eV, as often high as low. MgO's was about 3 eV too low, and that of an oxide of Al and Ti 1.5 eV too high. So a change in the barrier for electrons between insulators was no better than predicting none. "}, "run_times": ["r²SCAN and HSE06 on the channel's crystal (4 atoms): 11 s on 16 vCPUs (Intel Xeon).", "melt, quench and vibrations of the glass with PET-MAD, 6 runs (114 atoms): 998 to 3,211 s each on 4 vCPUs (AMD EPYC, Intel Xeon).", "r²SCAN relaxation of the glass in the DFT code, 6 runs (114 atoms): 89 to 119 s each on 16 vCPUs (AMD EPYC).", "levels of the glass in the DFT code, once with HSE06 and twice with dielectric-dependent PBE0, 6 runs (114 atoms): 182 to 553 s each on 16 vCPUs (AMD EPYC).", "melt and quench of the insulator on the channel with PET-MAD, 10 runs (291 atoms): 747 to 2,075 s each on 16 vCPUs (AMD EPYC, Intel Xeon).", "r²SCAN relaxation of the stack in the DFT code, 10 runs (381 atoms): 231 to 730 s each on 16 vCPUs (AMD EPYC)."]}